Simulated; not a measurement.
{"formula": "SrMg2Bi2", "space_group": "P-3m1", "property": "Seebeck coefficient against doping and temperature", "of": {"carriers": "holes"}, "method": {"name": "Boltzmann equation at a constant relaxation time, on r²SCAN's bands with spin–orbit coupling and without rVV10", "program": "The DFT code and BoltzTraP2 26.3.1", "known_error": "In our tests on 18 doped crystals with gaps under 1 eV in r²SCAN, it missed 76 measured coefficients by 24 μV/K in the median, and nine in ten by under 100."}, "notes": ["Each mass is that of one parabolic band with as many holes and the same conductivity or Seebeck coefficient. Those are of the holes alone, and count the undoped crystal's own among them.", "The values without an axis are for grains of all orientations side by side.", "While one sign of carrier conducts, the coefficient depends on how the relaxation time changes with energy, and not on its length. The second set of values has scattering in proportion to the density of states, which in doped crystals missed measurements by more, nearly always falling short, and sometimes had the wrong sign.", "The highest power factor is sought among the dopings of 10¹⁷ to 10²¹ per cm³ that give the coefficient the carriers' own sign, and leave the Fermi level within 0.5 eV of the gap.", "Doping only moves the Fermi level in the static crystal's bands, which is crude at 10²¹ per cm³. Phonon drag and polarons are left out, and whether the crystal can be so doped or so heated isn't calculated.", "The remaining notes are on the crystal's structure and ground state.", "The ground state's two gaps alone don't show whether spin–orbit coupling has inverted the bands.", "Without spin–orbit coupling, the gap in r²SCAN+rVV10 of a compound of Pb, Bi or Po can be far wider than the real one, as it is in PbTe and Bi₂Te₃.", "With spin–orbit coupling a gap in r²SCAN+rVV10 is usually too narrow, unless the bands are inverted, so it needn't be nearer the real one than the gap without."], "caution": "Some of these results are doubtful; see the notes after them.", "values": {"net_doping_per_cm3": [1e+18, 1e+19, 1e+20, 1e+21], "seebeck_coefficient_microvolt_per_K": {"300 K": [391, 202, 65, null], "600 K": [462, 290, 121, null], "900 K": [49, 313, 166, null]}, "seebeck_coefficient_with_scattering_by_density_of_states_microvolt_per_K": {"300 K": [338, 156, 34, null], "600 K": [418, 235, 73, null], "900 K": [241, 273, 108, null]}, "seebeck_coefficient_by_axis_microvolt_per_K": {"a": {"300 K": [389, 201, 65, null], "600 K": [454, 289, 121, null], "900 K": [-37, 302, 166, null]}, "c": {"300 K": [395, 204, 65, null], "600 K": [479, 291, 121, null], "900 K": [309, 336, 166, null]}}, "conductivity_over_relaxation_time_1e18_per_ohm_m_s": {"300 K": [0.086, 0.85, 7.6, null], "600 K": [0.082, 0.79, 7.2, null], "900 K": [0.27, 0.77, 6.9, null]}, "conductivity_over_relaxation_time_by_axis_1e18_per_ohm_m_s": {"a": {"300 K": [0.086, 0.84, 7.5, null], "600 K": [0.082, 0.78, 7.1, null], "900 K": [0.3, 0.77, 6.8, null]}, "c": {"300 K": [0.085, 0.85, 7.8, null], "600 K": [0.083, 0.81, 7.5, null], "900 K": [0.2, 0.78, 7.0, null]}}, "undoped_seebeck_coefficient_microvolt_per_K": {"300 K": -135, "600 K": -92, "900 K": -86}, "undoped_seebeck_coefficient_with_scattering_by_density_of_states_microvolt_per_K": {"300 K": -220, "600 K": 174, "900 K": 170}, "undoped_seebeck_coefficient_by_axis_microvolt_per_K": {"a": {"300 K": -312, "600 K": -206, "900 K": -173}, "c": {"300 K": 515, "600 K": 331, "900 K": 235}}, "undoped_conductivity_over_relaxation_time_1e18_per_ohm_m_s": {"300 K": 1.7e-05, "600 K": 0.02, "900 K": 0.26}, "undoped_conductivity_over_relaxation_time_by_axis_1e18_per_ohm_m_s": {"a": {"300 K": 2.1e-05, "600 K": 0.023, "900 K": 0.31}, "c": {"300 K": 1.1e-05, "600 K": 0.012, "900 K": 0.17}}, "undoped_carriers_of_each_sign_per_cm3": {"300 K": 95000000000000.0, "600 K": 1.2e+17, "900 K": 1.7e+18}, "fermi_level_below_the_valence_band_top_eV": {"300 K": [-0.05, 0.02, 0.16, null], "600 K": [-0.16, -0.03, 0.14, null], "900 K": [-0.23, -0.11, 0.11, null]}, "conductivity_mass_in_electron_masses": {"300 K": [0.33, 0.33, 0.37, null], "600 K": [0.35, 0.36, 0.39, null], "900 K": [0.38, 0.38, 0.41, null]}, "seebeck_mass_in_electron_masses": {"300 K": [0.45, 0.45, 0.48, null], "600 K": [0.47, 0.47, 0.49, null], "900 K": [0.49, 0.49, 0.51, null]}, "highest_power_factor_over_relaxation_time_1e10_W_per_m_K2_s": {"300 K": 3.9, "600 K": 11, "900 K": 19}, "doping_at_that_power_factor_per_cm3": {"300 K": 3e+19, "600 K": 8e+19, "900 K": 2e+20}, "seebeck_coefficient_at_that_power_factor_microvolt_per_K": {"300 K": 134, "600 K": 132, "900 K": 130}, "gap_of_these_bands_eV": 0.59}, "structure": {"cell": {"a": 4.798, "c": 7.936}, "sites": [["Sr", "1a", 0, 0, 0], ["Mg", "2d", "1/3", "2/3", 0.3742], ["Bi", "2d", "1/3", "2/3", 0.7467]], "relaxed_in": "r²SCAN+rVV10", "starting_structure": "a calculated one from the Materials Project"}, "ground_state": {"method": "r²SCAN+rVV10", "program": "dft", "energy_above_hull_meV_per_atom": 0, "magnetic_order": "none"}, "notes_on_the_results": {"notes": ["The undoped crystal's own electrons and holes change the coefficient by 10 μV/K or more up to 10¹⁸ per cm³ at 600 K and up to 10¹⁹ at 900 K, and the second set's often at heavier doping and lower temperature too. Those values hang on the gap, and on giving electrons and holes the same relaxation time. r²SCAN usually makes a gap too narrow. HSE06 gives these bands a gap of 0.50 eV.", "The bands have a gap of 0.59 eV, against a gap of 1.17 eV without spin–orbit coupling.", "Within 0.3 eV of their top, the valence bands have maxima at Γ (one valley, shared by 2 bands).", "The sums count the calculated bands' states within 1.2 eV of the band edges, with BoltzTraP2's limit on the Fermi function's argument (fd._FD_XMAX) set to 60. For the second set, our script finds the mean squared velocity at each energy in bins of 0.005 meV, on up to eight randomly shifted k-meshes.", "BoltzTraP2 interpolated the bands from 389 k-points that symmetry leaves distinct, and misses further points near the edges by about 1 meV. As a check, the sums were repeated with those further points in the interpolation, with other random shifts. That changes the given tables of Seebeck coefficients and conductivities by 3% or less, with a coefficient's size taken as at least 86 μV/K and at most 500.", "The undoped values hang on the gap, and the coefficient above all on the assumption that electrons and holes have the same relaxation time. At 600 and 900 K the two sets disagree even in its sign, so the bands alone don't settle it. At 300 K they hold only for a perfect crystal, since a real one's defects can outnumber so few carriers.", "A null Seebeck coefficient at one doping is where the Fermi level would lie over 0.5 eV beyond the gap, which wasn't calculated."]}, "run_times": {"this_property": ["r²SCAN single point, 2 runs (5 atoms): 4 s (75 k-points) and 8 s (288 k-points) on 4 vCPUs (AMD EPYC).", "r²SCAN single point with band energies, 2 runs (5 atoms, 75 k-points): 6 s (bands at 19 k-points) and 8 s (bands at 68 k-points) on 4 vCPUs (AMD EPYC).", "r²SCAN+SOC single point with band energies, 4 runs (5 atoms, 75 k-points): from 6 s (bands at 70 k-points) to 22 s (bands at 188 k-points) on 16 vCPUs (AMD EPYC), summing to 49 s.", "BoltzTraP2, band interpolation and Boltzmann transport, 2 runs (5 atoms, 6 bands): 27 s (389 irreducible k-points) and 28 s (425 irreducible k-points) on 4 vCPUs (AMD EPYC).", "BoltzTraP2, band interpolation and search for valleys (5 atoms, 6 bands, 389 irreducible k-points): 15 s on 4 vCPUs (Intel Xeon).", "Together these used 19 vCPU-minutes."]}}